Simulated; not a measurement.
{"formula": "Ag", "space_group": "P6_3/mmc", "property": "Bader charges", "method": {"name": "r²SCAN, with Bader's analysis of the density", "program": "our DFT code", "known_error": "In our tests on over 100 crystals, our DFT code's and VASP's mean charges of an element differed by 0.01 e in the median, and by about 0.3 e at most, in perchlorates, where our DFT code's match a calculation with all the electrons."}, "notes": ["A Bader charge is not an oxidation state: in a salt it's usually smaller, and in an alloy it also counts how the atoms share the space.", "Our own script averages the atoms' charges, and gives any maximum of the density on a bond between two like atoms of a non-metal or metalloid to those atoms.", "Electrons between the atoms, as in an electride, count as an atom's unless the density has a maximum there."], "structure": {"cell": {"a": 2.9, "c": 9.504}, "sites": [["Ag", "2a", 0, 0, 0], ["Ag", "2c", "1/3", "2/3", 0.25]], "relaxed_in": "r²SCAN", "starting_structure": "a calculated one from the Materials Project"}, "values": {"mean_charges_e": {"Ag": 0.0}, "mean_basin_volumes_Å3": {"Ag": 17.3}}, "ground_state": {"method": "r²SCAN", "program": "our DFT code", "energy_above_hull_meV_per_atom": 0, "magnetic_order": "none"}, "run_times": {"this_property": ["Our DFT code, r²SCAN single point with Bader charges (4 atoms, 3,703 k-points): 10 s on 4 vCPUs (AMD EPYC)."]}}